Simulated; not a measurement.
{"formula": "Sr2Zn3In6", "space_group": "P-62m", "property": "electric field gradients and quadrupole couplings", "method": {"name": "r²SCAN", "program": "dft", "known_error": "In our tests on 74 crystals, 83 quadrupole couplings of various elements lay typically 10% from the measured ones, and within 25% four times in five, though small ones can be far off."}, "notes": ["The gradients are for atoms at rest. Vzz is the tensor's principal value of largest size. A coupling is the size of eQVzz/h, for the isotope's tabulated quadrupole moment Q (Stone, IAEA, INDC(NDS)-0833, 2021). A site's number counts its element's sites in the structure's order.", "Spin–orbit coupling is left out, which can move the gradients at and beside In. In our tests it moved some heavy elements' by next to nothing, and Bi's in Bi₂Se₃ by over half."], "caution": "Some of these results are doubtful; see the notes after them.", "structure": {"cell": {"a": 8.361, "c": 4.6}, "sites": [["Sr", "2c", "1/3", "2/3", 0], ["Zn", "3g", 0.3664, 0, 0.5], ["In", "3f", 0.2027, 0, 0], ["In", "3g", 0.6874, 0, 0.5]], "relaxed_in": "r²SCAN", "starting_structure": "a calculated one from the Alexandria database"}, "values": {"sites": {"Sr": {"Vzz_1e21_V_per_m2": -0.52, "asymmetry": 0.0, "isotope": "87Sr", "quadrupole_coupling_size_MHz": 3.87, "highest_NQR_line_MHz": 0.645}, "Zn": {"Vzz_1e21_V_per_m2": 1.9, "asymmetry": 0.1, "isotope": "67Zn", "quadrupole_coupling_size_MHz": 5.6, "highest_NQR_line_MHz": 1.68}, "In1": {"Vzz_1e21_V_per_m2": 7.44, "asymmetry": 0.36, "Vzz_axis": "at right angles to c", "isotope": "115In", "quadrupole_coupling_size_MHz": 139, "highest_NQR_line_MHz": 22.9}, "In2": {"Vzz_1e21_V_per_m2": 11.9, "asymmetry": 0.14, "Vzz_axis": "along c", "isotope": "115In", "quadrupole_coupling_size_MHz": 222, "highest_NQR_line_MHz": 36.9}}}, "ground_state": {"method": "r²SCAN", "program": "dft", "energy_above_hull_meV_per_atom": 37, "magnetic_order": "none"}, "notes_on_the_results": {"notes": ["By Löwdin's projections, In1's p orbital along the axis of Vzz holds 0.70 electrons, and the two across it 0.83 each on average; In2's p orbital along the axis of Vzz holds 0.62 electrons, and the two across it 0.89 each on average. These counts move charge from anions to cations, so they compare only between sites with like neighbours, and to about 0.03 electron. In our tests such counts followed large changes of a gradient, but not always those of about 10%.", "At Sr and Zn, a coarser mesh of k-points may change the gradient by up to a quarter, or by 0.04 × 10²¹ V/m² where it is small."]}, "run_times": {"this_property": ["r²SCAN single point with electric field gradients (11 atoms, 896 k-points): 16 s on 16 vCPUs (AMD EPYC).", "r²SCAN single point with electric field gradients (11 atoms, 396 k-points): 35 s on 4 vCPUs (AMD EPYC).", "r²SCAN single point (11 atoms, 396 k-points): 39 s on 4 vCPUs (AMD EPYC).", "Together these used 9.2 vCPU-minutes."]}}